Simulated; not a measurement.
{"formula": "BaRhIrB2", "space_group": "I-4m2", "property": "optical response and colour of a metal", "method": {"name": "r²SCAN", "program": "dft", "known_error": "In our tests on 21 metals, its reflectance near 633 nm missed the measured one by 4 percentage points in the median, but by 19 to 28 in copper, TiN and AuAl₂, and in an earlier test by 38 in VN."}, "notes": ["The spectrum is that of independent particles, without local fields or spin–orbit coupling. The free electrons' damping isn't calculated, but taken as 0.1 eV. The transitions between bands are smeared by 0.1 eV, and their lifetimes, which would smooth peaks and dips, are left out.", "A reflectance is a flat surface's at normal incidence, and the colour is that of its mirror reflection in daylight. They and ε are means over polarisations. The film is free-standing and has that mean ε, and the sunlight is AM1.5G. The sphere is far smaller than the wavelength, and a value for a range is a mean over photon energy. The dip is the lowest clear local minimum from 390 to 750 nm, and its place is only rough.", "The lowest plasmon is taken as the first energy at which ε₁ rises through zero with an ε₂ under 2, or under 5 if that zero is sharp. The strongest peak of energy loss can lie far higher. Over 8 eV ε₁ often grazes zero, so the plasmon can be many eV wide, and another zero could have counted. Its energy hasn't been tested against measurement."], "values": {"unscreened_plasma_energy_of_free_electrons_eV": 2.77, "least_unscreened_plasma_energy_over_polarisations_eV": 2.27, "polarisation_of_plasmon_and_onset": "across c", "lowest_plasmon_eV": 12.12, "interband_onset_eV": null, "reflectance_percent": {"450 nm": 35, "550 nm": 36, "633 nm": 35, "650 nm": 35}, "permittivity_at_633_nm": {"ε1": 5.8, "ε2": 9.8}, "dip_in_reflectance": {"wavelength_nm": 620, "reflectance_percent": 35}, "interband_ε2": {"0.5 eV": 40, "0.75 eV": 18, "1 eV": 14, "1.25 eV": 11, "1.5 eV": 11, "2 eV": 9.7, "3 eV": 9.0, "5 eV": 6.7}, "colour_CIELAB": {"L*": 67, "a*": -3, "b*": 0, "C*": 3}, "sunlight_absorbed_by_an_opaque_piece_percent": 59, "daylight_through_a_10_nm_film_percent": 40, "width_of_hyperbolic_range_eV": 0.0, "absorption_of_a_small_sphere_in_water_um2_per_um3": {"400 to 700 nm": 15, "700 to 1350 nm": 8.1}, "mean_interband_ε2_from_800_to_2500_nm": 16}, "structure": {"cell": {"a": 3.925, "c": 11.448}, "sites": [["Ba", "2a", 0, 0, 0], ["Rh", "2c", 0, 0.5, 0.25], ["Ir", "2d", 0, 0.5, 0.75], ["B", "4e", 0, 0, 0.3169]], "relaxed_in": "r²SCAN", "starting_structure": "a calculated one from the Alexandria database"}, "ground_state": {"method": "r²SCAN", "program": "dft", "energy_above_hull_meV_per_atom": 0, "magnetic_order": "none"}, "notes_on_the_results": {"notes": ["The free electrons' plasma energy is 2.77 eV (3.0 across c and 2.3 along c). The plasmon is given for light polarised across c, where the crystal conducts best. That polarisation's ε₁ first rises through zero at 1.17 eV, but with an ε₂ of 15 that is too damped to count as a plasmon. The lowest zero that is sharp, or has little loss, is the plasmon at 12.12 eV.", "Up to 8 eV, the mean ε₂ of the transitions between bands has a local peak of 52 at 0.4 eV. For light polarised across c, the ε₂ of the transitions between bands is already over 1 at 0.3 eV, the lowest energy that is looked at, so no onset is given. A clear window, in which it stays under 1 just above the plasmon, is looked for only where the plasmon lies under 5 eV.", "At 633 nm, by axis, ε is 5.9 + 11i across c and 5.5 + 6.4i along c. Depending on the polarisation, it reflects 39% across c and 28% along c, a contrast of 10 points by the unrounded values.", "The absorption of a small sphere of it in water has no strong, clear peak between 0.5 and 5 eV, but rises to 44 μm² per μm³ by 5 eV. The sphere's plasmon needs ε₁ near −3.5 and a small ε₂.", "From 0.76 eV to 1.17 eV, ε₁ is negative for one polarisation and positive for another, and that is the widest of several such stretches. But to count as hyperbolic it has to be larger in size than ε₂ in both, and no such range is 0.05 eV wide. Within that stretch it comes nearest at 0.87 eV, where ε is −5.3 + 21i across c and 2.0 + 8.1i along c."]}, "run_times": {"this_property": ["r²SCAN single point with independent-particle optics (5 atoms, 800 k-points, 42 empty bands, k·p interpolation between the k-points): 6.5 min on 4 vCPUs (AMD EPYC)."]}}